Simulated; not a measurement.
{"material": "amorphous Al₁O₀.₆N₀.₆ on GaAs", "family": "amorphous insulators on silicon, germanium and other cubic channels", "design": {"channel": "GaAs", "host": "Al", "guest": "Al", "share": 0.5, "nitrogen": 0.5}, "what": "one periodic stack of amorphous Al₁O₀.₆N₀.₆ and GaAs(001), with two interfaces", "formula": "Al77Ga48As40N51O51", "method": "A stack is periodic, with two abrupt interfaces on GaAs(001), and has no native oxide, interlayer, hydrogen or fixed charge. Both of the channel's faces end in Ga. The insulator has just enough extra anions to take the electrons of the faces' cut bonds. The insulator was melted and quenched between the faces by the learned potential PET-MAD, with every mass set to 25 u, under restraints that keep the channel whole, its back bonds free of anions, the anions apart and the film unpolarised. Then r²SCAN relaxed it for up to about eight steps at one k-point, with the channel's inner planes held, and lined up the two sides by the potentials at their atoms. The insulator's edges are medians over 6 cells of the glass alone, which PET-MAD quenched and r²SCAN relaxed. They are from PBE0 with 1/ε∞ of exact exchange, in one snapshot of PET-MAD's zero-point and 300 K vibrations. The channel's edges are HSE06's at r²SCAN's lattice, with the valence edge raised as spin–orbit coupling raises r²SCAN's. The code is our DFT code, but for the channel's lattice and spin–orbit shift and the glass's ε∞, which are VASP's.", "check_against_measurements": {"summary": "This method failed its check, against internal photoemission from one group on 12 channels and photoemission from seven groups on silicon. Between channels, a change in the insulator's conduction edge over the channel's valence edge was 0.68 eV off (root mean square), where 0.5 was allowed and predicting no change gives 0.70. A change of insulator was 0.69 eV off for electrons, against 0.64, and 0.87 for holes, against 0.92. Without silica, both were about twice as far off as predicting no change. Against internal photoemission, the conduction edges of insulators other than silica lay 0.5 eV too low on silicon, on average, and 0.5 eV too high on germanium. Barriers for holes were 0.7 eV too high on average, and Al₂O₃'s and HfO₂'s on silicon 0.9 to 2.3 eV too high. Nine of the alloy channels weren't compared, SiGe among them. The channel's gap, which the barrier for electrons subtracts, is unchecked, as are the density, the permittivity and the bonds.", "properties": {}}, "caveats": ["The potential feels no long-range field, and it sets where the ions near the interface end up, and so the interface's dipole. Melting eight pairs again in r²SCAN moved their mean barriers by up to 0.7 eV, and the standard errors leave that out.", "A stack has a gap if r²SCAN gives it over 0.3 eV at its one k-point. The others are averaged in, and the mean is unsound if they are the majority.", "By our own rule, a cell is partly crystallised if its cations' strongest Bragg peak is over half a perfect crystal's. Glassy ones have 0.15 to 0.4 of it, and some lie between.", "The hybrid's gaps of these glasses can miss those of real films by about 2 eV either way. Silica's is 9.9 eV against a measured 8.9 (Afanas'ev and Stesmans, 2000)."], "against_photoemission": "This very pair wasn't compared. In the check's Al₂O₃ on GaAs, the insulator's conduction edge over the channel's valence edge is 0.12 eV below one group's measured value, and the barrier for holes is 1.19 eV above what follows from that group's gap of the insulator. Nitrogen moves the valence edge, and this design may miss by another amount.", "this_stack": {"electron_barrier_ev": 1.537, "hole_barrier_ev": 1.929, "r2scan_gap_at_one_k_point_ev": 1.194}, "mean_of_all_stacks": {"electron_barrier_ev": 1.253, "hole_barrier_ev": 2.214, "percent_with_a_gap": 90.0}, "partly_crystallised": false, "strongest_bragg_peak_of_the_cations": 0.137, "mean_atom_of_the_channel_faces": {"bonds_to_insulator_anions": 1.75, "bonds_to_insulator_cations": 0.25, "bonds_along_the_face": 0.0, "share_with_under_four_bonds": 0.312}, "largest_force_left_ev_angstrom": 0.138, "quench_ps": 13.8, "structure_from_learned_potential": {"lattice_angstrom": [[11.336, 0.0, 0.0], [0.0, 11.336, 0.0], [0.0, 0.0, 33.004]], "sites_fractional": [["Ga", 0.0076, 0.0271, 0.43], ["Ga", 0.2363, 0.2141, 0.4174], ["Ga", 0.0367, 0.5333, 0.4172], ["Ga", 0.2264, 0.7336, 0.4191], ["Ga", 0.4806, 0.9973, 0.4346], ["Ga", 0.6857, 0.2137, 0.4203], ["Ga", 0.489, 0.563, 0.4499], ["Ga", 0.7371, 0.7193, 0.445], ["As", 0.1318, 0.3733, 0.3844], ["As", 0.3835, 0.1118, 0.3795], ["As", 0.1072, 0.8769, 0.3857], ["As", 0.3872, 0.6331, 0.3869], ["As", 0.6012, 0.3888, 0.3923], ["As", 0.8629, 0.128, 0.3881], ["As", 0.6293, 0.8704, 0.396], ["As", 0.8617, 0.6198, 0.3887], ["Ga", 0.9945, 0.2509, 0.3435], ["Ga", 0.2452, 0.9932, 0.3424], ["Ga", 0.9909, 0.7437, 0.3434], ["Ga", 0.2582, 0.5045, 0.3433], ["Ga", 0.5019, 0.2531, 0.3431], ["Ga", 0.7437, 0.9924, 0.3459], ["Ga", 0.5083, 0.7599, 0.3451], ["Ga", 0.7431, 0.4894, 0.3452], ["As", 0.125, 0.125, 0.3006], ["As", 0.375, 0.375, 0.3006], ["As", 0.125, 0.625, 0.3006], ["As", 0.375, 0.875, 0.3006], ["As", 0.625, 0.125, 0.3006], ["As", 0.875, 0.375, 0.3006], ["As", 0.625, 0.625, 0.3006], ["As", 0.875, 0.875, 0.3006], ["Ga", 0.0, 0.0, 0.2576], ["Ga", 0.25, 0.25, 0.2576], ["Ga", 0.0, 0.5, 0.2576], ["Ga", 0.25, 0.75, 0.2576], ["Ga", 0.5, 0.0, 0.2576], ["Ga", 0.75, 0.25, 0.2576], ["Ga", 0.5, 0.5, 0.2576], ["Ga", 0.75, 0.75, 0.2576], ["As", 0.125, 0.375, 0.2147], ["As", 0.375, 0.125, 0.2147], ["As", 0.125, 0.875, 0.2147], ["As", 0.375, 0.625, 0.2147], ["As", 0.625, 0.375, 0.2147], ["As", 0.875, 0.125, 0.2147], ["As", 0.625, 0.875, 0.2147], ["As", 0.875, 0.625, 0.2147], ["Ga", 0.0, 0.25, 0.1717], ["Ga", 0.25, 0.0, 0.1717], ["Ga", 0.0, 0.75, 0.1717], ["Ga", 0.25, 0.5, 0.1717], ["Ga", 0.5, 0.25, 0.1717], ["Ga", 0.75, 0.0, 0.1717], ["Ga", 0.5, 0.75, 0.1717], ["Ga", 0.75, 0.5, 0.1717], ["As", 0.125, 0.125, 0.1288], ["As", 0.375, 0.375, 0.1288], ["As", 0.125, 0.625, 0.1288], ["As", 0.375, 0.875, 0.1288], ["As", 0.625, 0.125, 0.1288], ["As", 0.875, 0.375, 0.1288], ["As", 0.625, 0.625, 0.1288], ["As", 0.875, 0.875, 0.1288], ["Ga", 0.9979, 0.004, 0.0857], ["Ga", 0.2459, 0.2541, 0.0853], ["Ga", 0.0065, 0.5056, 0.0824], ["Ga", 0.2581, 0.7443, 0.086], ["Ga", 0.5033, 0.9949, 0.0855], ["Ga", 0.7501, 0.2516, 0.0846], ["Ga", 0.5054, 0.4976, 0.0869], ["Ga", 0.7566, 0.7536, 0.0829], ["As", 0.1388, 0.3855, 0.0372], ["As", 0.3854, 0.1345, 0.0464], ["As", 0.1376, 0.8821, 0.0465], ["As", 0.4003, 0.6329, 0.0419], ["As", 0.6304, 0.3812, 0.0429], ["As", 0.8829, 0.1283, 0.0371], ["As", 0.6319, 0.8799, 0.0382], ["As", 0.8982, 0.6475, 0.0382], ["Ga", 0.9775, 0.2977, 0.9963], ["Ga", 0.2617, 0.0128, 0.0072], ["Ga", 0.032, 0.7905, 0.9919], ["Ga", 0.3094, 0.4879, 0.9997], ["Ga", 0.5107, 0.2475, 0.9995], ["Ga", 0.7098, 0.0384, 0.9935], ["Ga", 0.5445, 0.7315, 0.9925], ["Ga", 0.7693, 0.5075, 0.0045], ["Al", 0.5935, 0.557, 0.6177], ["Al", 0.2883, 0.0954, 0.7174], ["N", 0.1346, 0.5777, 0.7551], ["O", 0.7374, 0.5157, 0.9081], ["N", 0.5657, 0.3598, 0.7624], ["O", 0.8081, 0.4366, 0.5494], ["N", 0.9488, 0.3575, 0.8846], ["Al", 0.7388, 0.181, 0.6371], ["Al", 0.1017, 0.1405, 0.566], ["Al", 0.9433, 0.0594, 0.9609], ["Al", 0.1435, 0.0021, 0.8363], ["N", 0.8193, 0.94, 0.7232], ["O", 0.7247, 0.7931, 0.9117], ["Al", 0.7688, 0.7064, 0.6088], ["O", 0.8481, 0.0672, 0.6385], ["Al", 0.763, 0.4234, 0.6033], ["N", 0.3016, 0.9905, 0.8113], ["Al", 0.8243, 0.3933, 0.9247], ["Al", 0.1548, 0.9008, 0.9305], ["N", 0.9939, 0.9062, 0.951], ["Al", 0.0621, 0.713, 0.7731], ["O", 0.5468, 0.5781, 0.881], ["Al", 0.3264, 0.3738, 0.8534], ["Al", 0.0215, 0.6952, 0.488], ["N", 0.7663, 0.5543, 0.6341], ["O", 0.5866, 0.1301, 0.456], ["Al", 0.0714, 0.2428, 0.8989], ["O", 0.513, 0.7961, 0.5466], ["O", 0.7835, 0.4459, 0.7297], ["N", 0.6982, 0.3976, 0.8271], ["O", 0.0742, 0.1359, 0.8589], ["Al", 0.1138, 0.4091, 0.7805], ["N", 0.4147, 0.7113, 0.7049], ["Al", 0.4196, 0.3961, 0.7811], ["Al", 0.7029, 0.9928, 0.7549], ["Al", 0.421, 0.9164, 0.5268], ["Al", 0.2978, 0.217, 0.631], ["Al", 0.2914, 0.3926, 0.7016], ["Al", 0.9052, 0.8656, 0.514], ["Al", 0.1417, 0.9934, 0.6486], ["O", 0.9221, 0.9928, 0.4779], ["O", 0.1067, 0.489, 0.5897], ["O", 0.9126, 0.7649, 0.7752], ["Al", 0.8075, 0.305, 0.8566], ["Al", 0.7753, 0.2739, 0.7189], ["O", 0.9899, 0.5041, 0.6719], ["Al", 0.6795, 0.0551, 0.839], ["Al", 0.102, 0.4998, 0.7085], ["Al", 0.4255, 0.6361, 0.9117], ["N", 0.3052, 0.6793, 0.8768], ["N", 0.1903, 0.0691, 0.5289], ["O", 0.6142, 0.7174, 0.6199], ["Al", 0.5534, 0.2238, 0.7278], ["Al", 0.2187, 0.5345, 0.4941], ["N", 0.4053, 0.1732, 0.7419], ["O", 0.6204, 0.0157, 0.8879], ["N", 0.3725, 0.9519, 0.4749], ["O", 0.8245, 0.2811, 0.606], ["N", 0.1, 0.7077, 0.6168], ["N", 0.3778, 0.504, 0.8218], ["O", 0.0251, 0.1889, 0.9486], ["O", 0.2933, 0.8678, 0.5642], ["Al", 0.4911, 0.7868, 0.6009], ["N", 0.8047, 0.1636, 0.8311], ["Al", 0.6012, 0.669, 0.5293], ["Al", 0.0561, 0.7625, 0.8676], ["N", 0.8702, 0.8173, 0.6209], ["Al", 0.3677, 0.5839, 0.5695], ["O", 0.6501, 0.0888, 0.6069], ["Al", 0.8759, 0.0924, 0.5152], ["O", 0.2517, 0.8788, 0.65], ["O", 0.551, 0.1386, 0.8197], ["N", 0.9133, 0.1954, 0.7076], ["O", 0.5014, 0.5099, 0.6591], ["O", 0.4189, 0.174, 0.6058], ["O", 0.6656, 0.6159, 0.9773], ["Al", 0.8545, 0.8883, 0.9136], ["Al", 0.3101, 0.6299, 0.7465], ["O", 0.1671, 0.7555, 0.9554], ["N", 0.5059, 0.8085, 0.848], ["Al", 0.8954, 0.0395, 0.6887], ["O", 0.3375, 0.9443, 0.7219], ["Al", 0.6707, 0.4834, 0.7763], ["Al", 0.6153, 0.4217, 0.88], ["Al", 0.2439, 0.7825, 0.6089], ["O", 0.4489, 0.3663, 0.8902], ["Al", 0.1503, 0.9275, 0.5492], ["Al", 0.0763, 0.459, 0.8777], ["N", 0.5142, 0.7518, 0.9363], ["N", 0.8606, 0.7344, 0.4831], ["Al", 0.8507, 0.5805, 0.5272], ["N", 0.0079, 0.9964, 0.7979], ["Al", 0.962, 0.1462, 0.8166], ["O", 0.1797, 0.2519, 0.5957], ["N", 0.0571, 0.8084, 0.5278], ["N", 0.6145, 0.6427, 0.4739], ["O", 0.24, 0.0065, 0.9546], ["N", 0.1511, 0.3514, 0.7277], ["O", 0.9671, 0.1997, 0.5414], ["Al", 0.6523, 0.252, 0.7983], ["N", 0.1438, 0.1008, 0.4408], ["N", 0.3695, 0.6835, 0.6142], ["Al", 0.3387, 0.3831, 0.9289], ["O", 0.5824, 0.8662, 0.7512], ["N", 0.7075, 0.2892, 0.9027], ["Al", 0.609, 0.8141, 0.8033], ["O", 0.2413, 0.6216, 0.54], ["O", 0.7473, 0.67, 0.5542], ["Al", 0.2921, 0.8769, 0.7694], ["O", 0.9313, 0.6992, 0.6959], ["N", 0.2316, 0.5248, 0.6722], ["Al", 0.8358, 0.2822, 0.5517], ["N", 0.0711, 0.0019, 0.5972], ["N", 0.3662, 0.491, 0.4755], ["N", 0.0309, 0.9394, 0.6841], ["O", 0.238, 0.1126, 0.6649], ["O", 0.0731, 0.6082, 0.8968], ["N", 0.7974, 0.0332, 0.94], ["Al", 0.5715, 0.7143, 0.7327], ["O", 0.3298, 0.2132, 0.4668], ["Al", 0.049, 0.2257, 0.7338], ["Al", 0.5032, 0.398, 0.5627], ["O", 0.3444, 0.2762, 0.8121], ["Al", 0.9892, 0.7903, 0.6554], ["N", 0.7348, 0.1794, 0.5243], ["Al", 0.2549, 0.0725, 0.4802], ["O", 0.1437, 0.8373, 0.754], ["N", 0.5968, 0.1391, 0.971], ["Al", 0.3322, 0.8313, 0.8484], ["Al", 0.6752, 0.1384, 0.9225], ["Al", 0.0881, 0.6449, 0.5618], ["Al", 0.3815, 0.8609, 0.6793], ["Al", 0.6665, 0.6481, 0.9235], ["O", 0.3499, 0.4259, 0.5798], ["Al", 0.4813, 0.6357, 0.8287], ["O", 0.0207, 0.2754, 0.7875], ["O", 0.4725, 0.9179, 0.6313], ["N", 0.1767, 0.8834, 0.8751], ["N", 0.6865, 0.1587, 0.7521], ["Al", 0.8871, 0.8855, 0.8141], ["N", 0.1349, 0.6283, 0.4527], ["N", 0.5306, 0.0337, 0.543], ["Al", 0.5822, 0.8587, 0.8965], ["O", 0.2087, 0.3821, 0.5159], ["O", 0.7165, 0.6809, 0.7127], ["N", 0.7267, 0.9275, 0.8086], ["O", 0.1465, 0.4659, 0.829], ["Al", 0.6912, 0.0424, 0.5574], ["N", 0.3312, 0.7284, 0.7928], ["Al", 0.5713, 0.1677, 0.5089], ["N", 0.8691, 0.4032, 0.9762], ["Al", 0.8296, 0.5627, 0.688], ["Al", 0.0534, 0.9631, 0.7429], ["N", 0.8337, 0.9691, 0.5506], ["O", 0.1032, 0.6935, 0.8236], ["O", 0.1427, 0.0969, 0.7381], ["N", 0.2044, 0.3499, 0.8962], ["O", 0.4881, 0.2995, 0.5207], ["Al", 0.3754, 0.6034, 0.6635], ["N", 0.6453, 0.2582, 0.6786], ["N", 0.3183, 0.5418, 0.9443], ["N", 0.5245, 0.5599, 0.5597], ["Al", 0.2013, 0.3862, 0.5691], ["Al", 0.5317, 0.3506, 0.652], ["Al", 0.3994, 0.1294, 0.798], ["N", 0.5963, 0.6414, 0.7854], ["O", 0.3856, 0.3408, 0.9779], ["Al", 0.3533, 0.3417, 0.4932], ["Al", 0.105, 0.5542, 0.6369], ["N", 0.6051, 0.382, 0.6039], ["N", 0.0066, 0.5682, 0.5214], ["O", 0.3758, 0.3133, 0.6657], ["Al", 0.2448, 0.6111, 0.8271], ["N", 0.921, 0.8433, 0.866], ["Al", 0.9061, 0.9611, 0.6022], ["Al", 0.2076, 0.6422, 0.9219], ["O", 0.3639, 0.4792, 0.7388], ["Al", 0.5007, 0.0517, 0.6005], ["Al", 0.833, 0.783, 0.7267]]}, "structure_after_r2scan": {"lattice_angstrom": [[11.336, 0.0, 0.0], [0.0, 11.336, 0.0], [0.0, 0.0, 33.004]], "sites_fractional": [["Ga", 0.9997, 0.0254, 0.4312], ["Ga", 0.2287, 0.2137, 0.4181], ["Ga", 0.0298, 0.5336, 0.4181], ["Ga", 0.2211, 0.7341, 0.4205], ["Ga", 0.4706, 0.998, 0.4353], ["Ga", 0.6789, 0.2117, 0.4213], ["Ga", 0.4788, 0.5619, 0.4509], ["Ga", 0.7281, 0.7179, 0.4461], ["As", 0.1277, 0.3749, 0.3849], ["As", 0.3776, 0.1132, 0.3799], ["As", 0.1029, 0.8766, 0.3863], ["As", 0.382, 0.6343, 0.3877], ["As", 0.5981, 0.3875, 0.3927], ["As", 0.857, 0.1278, 0.3886], ["As", 0.6231, 0.8709, 0.3973], ["As", 0.8562, 0.6215, 0.3888], ["Ga", 0.9924, 0.2496, 0.344], ["Ga", 0.2424, 0.991, 0.3427], ["Ga", 0.9901, 0.7419, 0.3437], ["Ga", 0.2567, 0.5045, 0.3438], ["Ga", 0.5005, 0.2513, 0.3434], ["Ga", 0.7404, 0.9905, 0.3463], ["Ga", 0.5061, 0.759, 0.3455], ["Ga", 0.7415, 0.4871, 0.3454], ["As", 0.125, 0.125, 0.3006], ["As", 0.375, 0.375, 0.3006], ["As", 0.125, 0.625, 0.3006], ["As", 0.375, 0.875, 0.3006], ["As", 0.625, 0.125, 0.3006], ["As", 0.875, 0.375, 0.3006], ["As", 0.625, 0.625, 0.3006], ["As", 0.875, 0.875, 0.3006], ["Ga", 0.0, 0.0, 0.2576], ["Ga", 0.25, 0.25, 0.2576], ["Ga", 0.0, 0.5, 0.2576], ["Ga", 0.25, 0.75, 0.2576], ["Ga", 0.5, 0.0, 0.2576], ["Ga", 0.75, 0.25, 0.2576], ["Ga", 0.5, 0.5, 0.2576], ["Ga", 0.75, 0.75, 0.2576], ["As", 0.125, 0.375, 0.2147], ["As", 0.375, 0.125, 0.2147], ["As", 0.125, 0.875, 0.2147], ["As", 0.375, 0.625, 0.2147], ["As", 0.625, 0.375, 0.2147], ["As", 0.875, 0.125, 0.2147], ["As", 0.625, 0.875, 0.2147], ["As", 0.875, 0.625, 0.2147], ["Ga", 0.0, 0.25, 0.1717], ["Ga", 0.25, 0.0, 0.1717], ["Ga", 0.0, 0.75, 0.1717], ["Ga", 0.25, 0.5, 0.1717], ["Ga", 0.5, 0.25, 0.1717], ["Ga", 0.75, 0.0, 0.1717], ["Ga", 0.5, 0.75, 0.1717], ["Ga", 0.75, 0.5, 0.1717], ["As", 0.125, 0.125, 0.1288], ["As", 0.375, 0.375, 0.1288], ["As", 0.125, 0.625, 0.1288], ["As", 0.375, 0.875, 0.1288], ["As", 0.625, 0.125, 0.1288], ["As", 0.875, 0.375, 0.1288], ["As", 0.625, 0.625, 0.1288], ["As", 0.875, 0.875, 0.1288], ["Ga", 0.9976, 0.0035, 0.0858], ["Ga", 0.2447, 0.2535, 0.0855], ["Ga", 0.0051, 0.5048, 0.0824], ["Ga", 0.2572, 0.7441, 0.0862], ["Ga", 0.5032, 0.9938, 0.0855], ["Ga", 0.7487, 0.2517, 0.0846], ["Ga", 0.5046, 0.4977, 0.0869], ["Ga", 0.7558, 0.7526, 0.0832], ["As", 0.1343, 0.3819, 0.0375], ["As", 0.3813, 0.1308, 0.0469], ["As", 0.1333, 0.8782, 0.0467], ["As", 0.3963, 0.6313, 0.0423], ["As", 0.626, 0.3785, 0.0428], ["As", 0.8773, 0.125, 0.038], ["As", 0.6288, 0.8758, 0.0387], ["As", 0.8938, 0.6446, 0.0382], ["Ga", 0.9719, 0.2918, 0.9975], ["Ga", 0.2582, 0.0078, 0.0074], ["Ga", 0.0243, 0.7845, 0.9927], ["Ga", 0.3035, 0.4852, 0.0009], ["Ga", 0.5038, 0.2437, 0.0003], ["Ga", 0.7037, 0.0342, 0.9944], ["Ga", 0.537, 0.729, 0.9926], ["Ga", 0.7639, 0.5046, 0.0044], ["Al", 0.5816, 0.5521, 0.6188], ["Al", 0.2789, 0.0901, 0.7183], ["N", 0.1209, 0.5733, 0.7557], ["O", 0.7404, 0.5111, 0.9092], ["N", 0.5528, 0.3543, 0.7644], ["O", 0.7982, 0.4334, 0.55], ["N", 0.9408, 0.349, 0.8857], ["Al", 0.728, 0.1754, 0.6383], ["Al", 0.0902, 0.1355, 0.5669], ["Al", 0.9352, 0.0537, 0.9609], ["Al", 0.1321, 0.9956, 0.8371], ["N", 0.7939, 0.9327, 0.7207], ["O", 0.7135, 0.7851, 0.9126], ["Al", 0.7569, 0.7018, 0.6102], ["O", 0.839, 0.0628, 0.6394], ["Al", 0.7511, 0.4191, 0.604], ["N", 0.2914, 0.9811, 0.8128], ["Al", 0.8207, 0.3867, 0.9259], ["Al", 0.1454, 0.8955, 0.9316], ["N", 0.9846, 0.9003, 0.9519], ["Al", 0.0498, 0.7091, 0.7737], ["O", 0.5424, 0.5679, 0.8893], ["Al", 0.3206, 0.3654, 0.8551], ["Al", 0.0126, 0.6928, 0.4885], ["N", 0.7537, 0.5497, 0.635], ["O", 0.5776, 0.1286, 0.4563], ["Al", 0.0637, 0.2368, 0.8996], ["O", 0.5031, 0.7942, 0.5476], ["O", 0.7727, 0.4391, 0.7302], ["N", 0.6866, 0.3912, 0.8291], ["O", 0.0641, 0.129, 0.8598], ["Al", 0.0996, 0.4043, 0.7813], ["N", 0.4008, 0.7053, 0.7057], ["Al", 0.4058, 0.3888, 0.7822], ["Al", 0.6879, 0.9884, 0.7554], ["Al", 0.4105, 0.9137, 0.5276], ["Al", 0.286, 0.2114, 0.632], ["Al", 0.2764, 0.388, 0.7024], ["Al", 0.8948, 0.8615, 0.515], ["Al", 0.1286, 0.9879, 0.6501], ["O", 0.9127, 0.9887, 0.4786], ["O", 0.0954, 0.4838, 0.5902], ["O", 0.9012, 0.7634, 0.7751], ["Al", 0.7965, 0.2985, 0.8581], ["Al", 0.7644, 0.2679, 0.72], ["O", 0.9774, 0.4979, 0.672], ["Al", 0.6682, 0.0485, 0.8403], ["Al", 0.0872, 0.4953, 0.7092], ["Al", 0.4164, 0.6351, 0.9132], ["N", 0.2954, 0.6736, 0.8773], ["N", 0.1785, 0.0642, 0.5296], ["O", 0.6023, 0.7128, 0.6211], ["Al", 0.5426, 0.2196, 0.7294], ["Al", 0.2081, 0.5315, 0.4946], ["N", 0.3953, 0.1668, 0.7433], ["O", 0.6109, 0.0089, 0.8894], ["N", 0.3624, 0.9496, 0.4755], ["O", 0.8111, 0.2765, 0.6066], ["N", 0.0875, 0.7025, 0.6175], ["N", 0.3642, 0.4965, 0.8233], ["O", 0.0178, 0.183, 0.9495], ["O", 0.282, 0.8636, 0.5653], ["Al", 0.4801, 0.7828, 0.6019], ["N", 0.7931, 0.1569, 0.8329], ["Al", 0.5907, 0.666, 0.5305], ["Al", 0.0442, 0.757, 0.8687], ["N", 0.8582, 0.8131, 0.622], ["Al", 0.3561, 0.5805, 0.5701], ["O", 0.6399, 0.0823, 0.6078], ["Al", 0.8649, 0.0881, 0.5159], ["O", 0.238, 0.8723, 0.6515], ["O", 0.5398, 0.1317, 0.8212], ["N", 0.9011, 0.1873, 0.7089], ["O", 0.4885, 0.5039, 0.6598], ["O", 0.411, 0.1709, 0.6084], ["O", 0.6561, 0.6117, 0.9777], ["Al", 0.8428, 0.8812, 0.9143], ["Al", 0.2938, 0.622, 0.7463], ["O", 0.1577, 0.7498, 0.9561], ["N", 0.4941, 0.8008, 0.849], ["Al", 0.8812, 0.0318, 0.6901], ["O", 0.3271, 0.9387, 0.7229], ["Al", 0.6552, 0.4774, 0.779], ["Al", 0.6083, 0.4158, 0.8828], ["Al", 0.2312, 0.7777, 0.6099], ["O", 0.4405, 0.3579, 0.8919], ["Al", 0.1393, 0.923, 0.5501], ["Al", 0.0656, 0.4525, 0.8786], ["N", 0.4982, 0.7554, 0.938], ["N", 0.8508, 0.7294, 0.4845], ["Al", 0.8399, 0.5787, 0.5274], ["N", 0.9971, 0.9917, 0.7983], ["Al", 0.9503, 0.1412, 0.8177], ["O", 0.1703, 0.2465, 0.5961], ["N", 0.0457, 0.8041, 0.5291], ["N", 0.6058, 0.6393, 0.475], ["O", 0.2336, 0.0007, 0.955], ["N", 0.1361, 0.3471, 0.7285], ["O", 0.9559, 0.1949, 0.5423], ["Al", 0.6404, 0.2467, 0.7999], ["N", 0.1345, 0.1023, 0.4415], ["N", 0.3578, 0.6794, 0.6151], ["Al", 0.3302, 0.3797, 0.9302], ["O", 0.5662, 0.8594, 0.7533], ["N", 0.7002, 0.2849, 0.9052], ["Al", 0.5987, 0.8079, 0.8047], ["O", 0.2299, 0.6175, 0.5408], ["O", 0.7368, 0.6664, 0.5554], ["Al", 0.2857, 0.8683, 0.7706], ["O", 0.9173, 0.693, 0.6968], ["N", 0.2181, 0.5211, 0.6734], ["Al", 0.825, 0.2787, 0.5525], ["N", 0.0603, 0.9969, 0.5983], ["N", 0.3557, 0.4885, 0.4757], ["N", 0.0186, 0.9333, 0.6863], ["O", 0.2272, 0.106, 0.6657], ["O", 0.0633, 0.6024, 0.8975], ["N", 0.789, 0.0275, 0.9408], ["Al", 0.558, 0.7086, 0.7337], ["O", 0.3216, 0.2106, 0.4674], ["Al", 0.036, 0.2197, 0.7352], ["Al", 0.4927, 0.3957, 0.5634], ["O", 0.3336, 0.268, 0.8137], ["Al", 0.9764, 0.7839, 0.6565], ["N", 0.7244, 0.1753, 0.5249], ["Al", 0.2444, 0.0711, 0.4811], ["O", 0.1365, 0.8309, 0.7553], ["N", 0.5893, 0.1337, 0.9724], ["Al", 0.3196, 0.8286, 0.8512], ["Al", 0.6665, 0.1326, 0.9235], ["Al", 0.0765, 0.6405, 0.5622], ["Al", 0.3691, 0.8552, 0.6802], ["Al", 0.6595, 0.6375, 0.9235], ["O", 0.3387, 0.4225, 0.5803], ["Al", 0.4553, 0.6381, 0.8247], ["O", 0.0084, 0.2696, 0.7886], ["O", 0.4596, 0.9137, 0.6324], ["N", 0.1656, 0.8778, 0.8763], ["N", 0.676, 0.155, 0.7537], ["Al", 0.8758, 0.8815, 0.8147], ["N", 0.1276, 0.6283, 0.4534], ["N", 0.5195, 0.0322, 0.5436], ["Al", 0.5708, 0.8521, 0.8978], ["O", 0.1991, 0.3786, 0.5163], ["O", 0.7024, 0.6739, 0.7136], ["N", 0.7153, 0.9223, 0.8091], ["O", 0.1279, 0.4645, 0.8293], ["Al", 0.6804, 0.0396, 0.558], ["N", 0.3223, 0.7173, 0.7932], ["Al", 0.5611, 0.1658, 0.5095], ["N", 0.8663, 0.3996, 0.9775], ["Al", 0.815, 0.5564, 0.6891], ["Al", 0.0496, 0.9583, 0.744], ["N", 0.8225, 0.9653, 0.5512], ["O", 0.0928, 0.6925, 0.8242], ["O", 0.1339, 0.0934, 0.7391], ["N", 0.1958, 0.3459, 0.8968], ["O", 0.4779, 0.2971, 0.5215], ["Al", 0.3632, 0.5973, 0.6641], ["N", 0.6327, 0.2518, 0.6794], ["N", 0.3092, 0.5383, 0.9455], ["N", 0.5128, 0.5574, 0.5606], ["Al", 0.1906, 0.3816, 0.5695], ["Al", 0.5184, 0.3434, 0.6523], ["Al", 0.3891, 0.1221, 0.7993], ["N", 0.5834, 0.6359, 0.7864], ["O", 0.3786, 0.3386, 0.9792], ["Al", 0.3436, 0.3395, 0.4939], ["Al", 0.0925, 0.5488, 0.6374], ["N", 0.5932, 0.3793, 0.6047], ["N", 0.9966, 0.5639, 0.5211], ["O", 0.3606, 0.3095, 0.6666], ["Al", 0.2291, 0.6032, 0.8283], ["N", 0.9095, 0.8381, 0.8667], ["Al", 0.8945, 0.9565, 0.6031], ["Al", 0.198, 0.6365, 0.9225], ["O", 0.3493, 0.4719, 0.74], ["Al", 0.49, 0.0475, 0.6014], ["Al", 0.818, 0.7782, 0.7269]]}, "definitions": "The barrier for holes is the channel's valence edge less the insulator's, and that for electrons is the insulator's conduction edge less the channel's. By our own rule, the glass's valence edge passes over one filled level for every 20 anions, which in oxides usually puts it 0.2 to 0.7 eV under the highest, and with nitrogen can put it further. Its conduction edge passes over up to as many empty levels that are spread over fewer than ten atoms.", "run_times": ["r²SCAN and HSE06 on the channel's crystal in our DFT code (8 atoms): 46 s on 16 vCPUs (Intel Xeon).", "melt, quench and vibrations of the glass with PET-MAD, 6 runs (132 atoms): 2,852 to 2,933 s each on 4 vCPUs (AMD EPYC).", "r²SCAN relaxation of the glass in our DFT code, 6 runs (132 atoms): 133 to 817 s each on 16 vCPUs (AMD EPYC, Intel Xeon).", "levels of the glass in our DFT code, once with HSE06 and twice with dielectric-dependent PBE0, 6 runs (132 atoms): 118 to 254 s each on 16 vCPUs (AMD EPYC, Intel Xeon).", "melt and quench of the insulator on the channel with PET-MAD, 10 runs (267 atoms): 627 to 1,463 s each on 16 vCPUs (AMD EPYC, Intel Xeon).", "r²SCAN relaxation of the stack in our DFT code, 10 runs (267 atoms): 182 to 587 s each on 16 vCPUs (AMD EPYC, Intel Xeon)."]}